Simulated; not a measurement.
{"formula": "In5Sn7", "space_group": "Pmm2", "property": "Bader charges", "method": {"name": "r²SCAN, with Bader's analysis of the density", "program": "our DFT code", "known_error": "In our tests on over 100 crystals, our DFT code's and VASP's mean charges of an element differed by 0.01 e in the median, and by about 0.3 e at most, in perchlorates, where our DFT code's match a calculation with all the electrons."}, "notes": ["A Bader charge is not an oxidation state: in a salt it's usually smaller, and in an alloy it also counts how the atoms share the space.", "Our own script averages the atoms' charges, and gives any maximum of the density on a bond between two like atoms of a non-metal or metalloid to those atoms.", "Electrons between the atoms, as in an electride, count as an atom's unless the density has a maximum there.", "The values leave out spin–orbit coupling.", "The remaining notes are on the crystal's structure and ground state.", "r²SCAN puts grey tin, the reference for Sn, about 0.1 eV per atom too far below white tin, the metal (against the real difference in Mehl et al., arXiv:2010.07168). So a metal's formation energy can be about 0.1 eV too high for each Sn atom, as our fit to measured intermetallics also finds, with a wide scatter. That changes its energy above the hull only where elemental Sn is a competing phase."], "caution": "The crystal's structure or ground state is in some doubt; see the notes after the results.", "structure": {"cell": {"a": 3.549, "b": 10.749, "c": 8.473}, "sites": [["In", "1a", 0, 0, 0], ["In", "2g", 0, 0.3398, 0.4932], ["In", "2h", 0.5, 0.1626, 0.7377], ["Sn", "1a", 0, 0, 0.4823], ["Sn", "1d", 0.5, 0.5, 0.2303], ["Sn", "1d", 0.5, 0.5, 0.7487], ["Sn", "2g", 0, 0.3298, 0.9888], ["Sn", "2h", 0.5, 0.1723, 0.2464]], "relaxed_in": "r²SCAN", "starting_structure": "a calculated one from the Alexandria database"}, "values": {"mean_charges_e": {"In": 0.08, "Sn": -0.06}, "mean_basin_volumes_Å3": {"In": 26.0, "Sn": 27.6}}, "ground_state": {"method": "r²SCAN", "program": "our DFT code", "energy_above_hull_meV_per_atom": 139, "magnetic_order": "none"}, "notes_on_the_results": {"notes": ["The remaining notes are on the crystal's structure and ground state.", "The crystal's relaxation moved far from the starting structure."]}, "run_times": {"this_property": ["Our DFT code, r²SCAN single point with Bader charges (12 atoms, 288 k-points): 21 s on 16 vCPUs (AMD EPYC)."]}}